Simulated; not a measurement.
{"formula": "Sr2Ni3Ge2", "space_group": "Pmma", "property": "relaxed structure and formation energy", "method": {"name": "r²SCAN", "program": "dft", "known_error": "On alloys and other crystals with few anions or none in our tests, it missed measured formation enthalpies by 0.05 eV per atom and volumes by 1.5% on average. Its competing phases and elements may have used any of our builds. Put on one zero, their energies agreed within 0.13 meV per atom in nine of ten, but about one magnetic run in fifty ended in another state."}, "notes": ["A learned potential took the relaxation's first steps, and DFT finished it. No distortion of lower symmetry was looked for, except any that an order of spins or orbitals brings, so the crystal may be unstable against one.", "The hull is built from a list of measured and predicted phases of these elements, in the same method. Most of those were relaxed by a learned potential and then loosely by DFT, which in a few left the potential's cell as it was.", "In our tests the cohesive energies of 22 transition metals missed by 0.4 eV per atom on average, and a compound carries its elements' errors in proportion.", "The states at the Fermi level are averaged over about 0.1 eV.", "A label such as Sr1 counts that element's sites, in the structure's order.", "The formation energy is relative to fcc Sr (ferromagnetic in r²SCAN, unlike the real metal; the moments lower that metal by about 8 meV per Sr atom), ferromagnetic fcc Ni and diamond Ge.", "Our list of phases has no other structure of this formula, so none was compared."], "structure": {"cell": {"a": 9.317, "b": 4.034, "c": 7.316}, "sites": [["Sr", "2a", 0, 0, 0], ["Sr", "2f", 0.25, 0.5, 0.3211], ["Ni", "2e", 0.25, 0, 0.6708], ["Ni", "4j", 0.0754, 0.5, 0.643], ["Ge", "2c", 0, 0, 0.5], ["Ge", "2f", 0.25, 0.5, 0.87]], "relaxed_in": "r²SCAN", "before_relaxation": {"source": "a guess, made by putting other elements into another crystal's structure, and relaxing or resizing it with learned potentials", "space_group": "Pmma", "cell": {"a": 9.395, "b": 4.053, "c": 7.295}, "sites": [["Sr", "2a", 0, 0, 0], ["Sr", "2f", 0.25, 0.5, 0.3233], ["Ni", "2e", 0.25, 0, 0.6723], ["Ni", "4j", 0.0734, 0.5, 0.6437], ["Ge", "2c", 0, 0, 0.5], ["Ge", "2f", 0.25, 0.5, 0.867]]}}, "values": {"formation_energy_eV_per_atom": -0.434, "energy_above_hull_meV_per_atom": 41, "cohesive_energy_eV_per_atom": 4.05, "band_gap_eV": 0.0, "states_at_fermi_level_per_eV_per_atom": 0.61, "unenhanced_sommerfeld_coefficient_mJ_per_K2_per_mol_of_atoms": 1.43, "density_g_per_cm3": 6.0, "volume_Å3_per_atom": 19.64, "magnetic_order": "none", "list_of_orders": [{"order": "parallel spins (0.3 μB on Ni)", "energy_meV_per_magnetic_atom": -10.8}, {"order": "spins opposed in none of the Ni1–Ni1 pairs at 5.29 Å and all at 6.70 Å (0.3 μB on Ni)", "energy_meV_per_magnetic_atom": -8.9}, {"order": "spins opposed in half of the Ni1–Ni1 pairs at 5.29 Å and half at 6.70 Å (0.2 μB on Ni)", "energy_meV_per_magnetic_atom": -3.9}, {"order": "no moments", "energy_meV_per_magnetic_atom": 0}], "dimensions_of_bonding": 3, "is_polar": false, "nearest_neighbours_Å": {"Ni–Ge": 2.32, "Sr–Ni": 2.86, "Sr–Ge": 3.22}, "neighbours": {"Sr1": "6 Ge (4 at 3.22 and 2 at 3.66 Å), 6 Ni (2 at 3.35 and 4 at 3.37 Å) and 4 Sr at 3.87 Å", "Sr2": "6 Ni (2 at 2.86, 2 at 3.04 and 2 at 3.26 Å), 5 Ge (1 at 3.30 and 4 at 3.35 Å) and 4 Sr at 3.87 Å [1 more Ge at 4.02 Å]", "Ni1": "4 Ge (2 at 2.49 and 2 at 2.64 Å), 4 Ni at 2.60 Å and 4 Sr (2 at 3.26 and 2 at 3.35 Å)", "Ni2": "3 Ge (1 at 2.32 and 2 at 2.38 Å), 3 Ni (1 at 2.52 and 2 at 2.60 Å) and 4 Sr (1 at 2.86, 1 at 3.04 and 2 at 3.37 Å) [1 more Ni at 3.25 Å]", "Ge1": "6 Ni (4 at 2.38 and 2 at 2.64 Å) and 6 Sr (4 at 3.35 and 2 at 3.66 Å)", "Ge2": "4 Ni (2 at 2.32 and 2 at 2.49 Å) and 5 Sr (4 at 3.22 and 1 at 3.30 Å)"}, "lowest_mixture_of_other_formulas": [{"formula": "SrNiGe", "space_group": "P2_13", "share_of_atoms": 0.857, "formation_energy_eV_per_atom": -0.554, "structure_is_by_analogy": true}, {"formula": "Ni", "share_of_atoms": 0.143}], "energy_above_that_mixture_meV_per_atom": 41}, "notes_on_the_results": {"notes": ["The SrNiGe in the mixture lies 3 meV per atom below a measured form, which is in space group Pnma (COD 4335169).", "The relaxed crystal is itself among the listed phases, one built by analogy with a form of Ca₂Ni₃Ge₂.", "This is the lowest state found from 14 collinear starts. The list's distances and energies, per magnetic atom, are from rougher runs with fewer k-points, on the structure relaxed from parallel spins. The differences below zero are too small for those runs to tell, and the lowest had no final run. The atoms that count as magnetic here are 1/3 of the Ni."]}, "run_times": {"relaxation_and_ground_state": ["The learned potential PET-OMat, first guess at the structure, which DFT may not use (14 atoms): 10 s on 4 vCPUs (AMD EPYC).", "r²SCAN single point, 12 runs (14 atoms): from 18 s (150 k-points, light settings) to 91 s (120 k-points, spin-polarised, light settings) on 4 vCPUs (Intel Xeon), summing to 7.2 min.", "r²SCAN single point, 18 runs: from 10 s (14 atoms, 320 k-points) to 1.9 min (28 atoms, 75 k-points, spin-polarised, light settings) on 16 vCPUs, summing to 13 min.", "r²SCAN relaxation, 3 runs (14 atoms): from 16 s (320 k-points, 4 steps) to 57 s (144 k-points, spin-polarised, 5 steps) on 16 vCPUs, summing to 97 s.", "r²SCAN single point, 4 runs (spin-polarised): from 7.4 min (14 atoms, 320 k-points) to 29 min (28 atoms, 180 k-points) on 16 vCPUs, summing to 67 min.", "r²SCAN relaxation (14 atoms, 320 k-points, 4 steps): 3.2 min on 16 vCPUs (AMD EPYC).", "r²SCAN single point with band energies (14 atoms, 168 k-points, bands at 158 k-points): 16 s on 16 vCPUs (AMD EPYC).", "Together these used 23 vCPU-hours."]}}